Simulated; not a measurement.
{"formula": "Au6SnSb", "space_group": "I4/mmm", "property": "optical response and colour of a metal", "method": {"name": "r²SCAN", "program": "dft", "known_error": "In our tests on 21 metals, its reflectance near 633 nm missed the measured one by 4 percentage points in the median, but by 19 to 28 in copper, TiN and AuAl₂, and in an earlier test by 38 in VN."}, "notes": ["The spectrum is that of independent particles, without local fields or spin–orbit coupling. The free electrons' damping isn't calculated, but taken as 0.1 eV. The transitions between bands are smeared by 0.1 eV, and their lifetimes, which would smooth peaks and dips, are left out.", "A reflectance is a flat surface's at normal incidence, and the colour is that of its mirror reflection in daylight. They and ε are means over polarisations. The film is free-standing and has that mean ε, and the sunlight is AM1.5G. The sphere is far smaller than the wavelength, and a value for a range is a mean over photon energy.", "r²SCAN puts the filled d bands of Au too high, so any transitions from them begin too low, in a true metal by some tenths of an eV.", "The lowest plasmon is taken as the first energy at which ε₁ rises through zero with an ε₂ under 2, or under 5 if that zero is sharp. The strongest peak of energy loss can lie far higher. Over 8 eV ε₁ often grazes zero, so the plasmon can be many eV wide, and another zero could have counted. Its energy hasn't been tested against measurement."], "values": {"unscreened_plasma_energy_of_free_electrons_eV": 5.31, "least_unscreened_plasma_energy_over_polarisations_eV": 4.92, "polarisation_of_plasmon_and_onset": "along c", "lowest_plasmon_eV": 12.47, "interband_onset_eV": null, "reflectance_percent": {"450 nm": 66, "550 nm": 68, "633 nm": 68, "650 nm": 69}, "permittivity_at_633_nm": {"ε1": -13, "ε2": 24}, "interband_ε2": {"0.5 eV": 99, "0.75 eV": 78, "1 eV": 47, "1.25 eV": 45, "1.5 eV": 34, "2 eV": 23, "3 eV": 12, "5 eV": 5.0}, "plasmonic_quality_−ε1/ε2_at_633_nm": 0.55, "colour_CIELAB": {"L*": 86, "a*": -1, "b*": 1, "C*": 2}, "sunlight_absorbed_by_an_opaque_piece_percent": 28, "daylight_through_a_10_nm_film_percent": 17, "width_of_hyperbolic_range_eV": 0.0, "absorption_of_a_small_sphere_in_water_um2_per_um3": {"400 to 700 nm": 13, "700 to 1350 nm": 3.3}, "mean_interband_ε2_from_800_to_2500_nm": 58}, "structure": {"cell": {"a": 5.256, "c": 11.302}, "sites": [["Au", "4e", 0, 0, 0.2476], ["Au", "8g", 0, 0.5, 0.1276], ["Sn", "2a", 0, 0, 0], ["Sb", "2b", 0, 0, 0.5]], "relaxed_in": "r²SCAN", "starting_structure": "a calculated one from the Alexandria database"}, "ground_state": {"method": "r²SCAN", "program": "dft", "energy_above_hull_meV_per_atom": 75, "magnetic_order": "none"}, "notes_on_the_results": {"notes": ["The free electrons' plasma energy is 5.31 eV (4.9 across c and 6.0 along c). The plasmon is given for light polarised along c, where the crystal conducts best. With the transitions between bands, the lowest plasmon lies at 12.47 eV, where that polarisation's ε₁ rises through zero and ε₂, with the free electrons' part, is 1.6.", "For light polarised along c, the ε₂ of the transitions between bands is already over 1 at 0.3 eV, the lowest energy that is looked at, so no onset is given. A clear window, in which it stays under 1 just above the plasmon, is looked for only where the plasmon lies under 5 eV.", "At 633 nm, by axis, ε is −17 + 23i across c and −4.9 + 25i along c. Depending on the polarisation, it reflects 72% across c and 61% along c, a contrast of 11 points.", "The absorption of a small sphere of it in water has no strong, clear peak between 0.5 and 5 eV, but rises to 105 μm² per μm³ by 5 eV. The sphere's plasmon needs ε₁ near −3.5 and a small ε₂.", "The remaining notes are on the crystal's structure and ground state.", "The crystal's relaxation began in space group Fmmm with 8 atoms in the primitive cell, and ended within 0.03 Å of the higher symmetry of space group I4/mmm."]}, "run_times": {"this_property": ["r²SCAN single point with independent-particle optics (8 atoms, 400 k-points, 46 empty bands, k·p interpolation between the k-points): 43 min on 4 vCPUs (AMD EPYC)."]}}